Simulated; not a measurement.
{"formula": "Sr2CdAsP", "space_group": "Cmc2_1", "property": "Bader charges", "method": {"name": "r²SCAN+rVV10, with Bader's analysis of the density", "program": "our DFT code", "known_error": "In our tests on over 100 crystals, our DFT code's and VASP's mean charges of an element differed by 0.01 e in the median, and by about 0.3 e at most, in perchlorates, where our DFT code's match a calculation with all the electrons."}, "notes": ["Sites are numbered by element in the order of the structure's list, and are given only where an element's atoms differ by 0.05 e or more.", "A Bader charge is not an oxidation state: in a salt it's usually smaller, and in an alloy it also counts how the atoms share the space.", "Our own script averages the atoms' charges, and gives any maximum of the density on a bond between two like atoms of a non-metal or metalloid to those atoms."], "caution": "The crystal's structure or ground state is in some doubt; see the notes after the results.", "structure": {"cell": {"a": 4.378, "b": 16.57, "c": 7.619}, "sites": [["Sr", "4a", 0, 0.0375, 0], ["Sr", "4a", 0, 0.2069, 0.3516], ["Cd", "4a", 0, 0.4032, 0.1574], ["As", "4a", 0, 0.4358, 0.7955], ["P", "4a", 0, 0.1741, 0.7447]], "relaxed_in": "r²SCAN+rVV10", "starting_structure": "a calculated one, made by putting other elements into a structure from the Materials Project or the Crystallography Open Database and relaxing it with the learned potential PET-OMat"}, "values": {"mean_charges_e": {"Sr": 1.42, "Cd": 0.31, "As": -1.59, "P": -1.55}, "charges_of_unlike_sites_e": {"Sr1": 1.39, "Sr2": 1.45}, "mean_basin_volumes_Å3": {"Sr": 20.4, "Cd": 22.4, "As": 37.4, "P": 37.6}}, "ground_state": {"method": "r²SCAN+rVV10", "program": "our DFT code", "energy_above_hull_meV_per_atom": 0, "magnetic_order": "none"}, "notes_on_the_results": {"notes": ["The remaining notes are on the crystal's structure and ground state.", "At its size, the gap in r²SCAN+rVV10 is typically 20 to 40% too narrow, by our tests, and can be under half the real one."]}, "run_times": {"this_property": ["Our DFT code, r²SCAN+rVV10 single point with Bader charges (10 atoms, 160 k-points): 33 s on 4 vCPUs (Intel Xeon)."]}}